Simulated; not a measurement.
{"formula": "AgAlO2", "space_group": "Pna2_1", "property": "point defect", "of": {"defect": "Mg on Al's site"}, "method": {"name": "HSE06 supercell at one k-point, with the atoms held where r²SCAN left them after a search in PBEsol, and corrected for its size", "program": "VASP 6.6.1, with our DFT code for the band gap and the permittivities, and pydefect 0.10.1 for the correction", "known_error": "Only two deep acceptors' levels were checked, which were 0.06 and 0.13 eV deeper than measured; it binds localised holes less deeply than our study in r²SCAN, by up to 2 eV in the widest gaps."}, "notes": ["Charges from +1 to −1 were calculated, in a supercell of 64 atoms whose images lie 10.3 Å apart. There, at one mean-value k-point, away from Γ, VASP relaxed seven defect structures with PBEsol, and then, with r²SCAN, the best at each charge that the defect held. A relaxation stops, often at its first step in the second functional, once it is predicted to gain under 4 meV more in the first or 8 meV in the second, and that gain is counted. One that runs out of steps may have up to 50 meV left. The size correction (after Kumagai and Oba) uses a static permittivity of 7.6 to 9.8 by axis.", "Only the nearest neighbours are listed, so longer bonds may be left out.", "The remaining notes are on the crystal's structure and ground state.", "A real form can lie above another if it is made at high pressure or temperature. DFT can also misrank two forms, as r²SCAN puts rutile above anatase, and hcp Co above bcc.", "r²SCAN puts Cu's and Ag's filled d levels too high, so such a compound's gap is typically 0.8 to 1.5 eV too narrow, and can close."], "structure": {"cell": {"a": 5.395, "b": 6.97, "c": 5.417}, "sites": [["Ag", "4a", 0.053, 0.135, 0], ["Al", "4a", 0.0643, 0.6245, -0.0002], ["O", "4a", 0.0313, 0.5682, 0.3145], ["O", "4a", 0.1217, 0.1735, 0.4355]], "relaxed_in": "r²SCAN", "starting_structure": "a measured one from the Crystallography Open Database"}, "values": {"host_band_gap_eV": 2.39, "stable_charges": [0, -1], "further_charges_may_be_stable": true, "transition_levels": [{"charges": "0/-1", "above_valence_band_eV": 0.67, "below_conduction_band_eV": 1.72}]}, "ground_state": {"method": "r²SCAN", "program": "our DFT code", "energy_above_hull_meV_per_atom": 83, "magnetic_order": "none"}, "notes_on_the_results": {"notes": ["VASP then ran HSE06 on three of the defect's structures and on the perfect cell, with the atoms held. Those are the states that were stable in r²SCAN or might become so, and the hybrid hasn't tested any other charge. The valence-band top is the perfect cell's highest level, moved by r²SCAN's step from its k-point to the true top, and the gap of 2.4 eV is HSE06's by our DFT code.", "As the Fermi level rises through the gap, the defect's charge goes from 0 to −1. (0/−1) lies 0.67 eV above the valence-band top and 1.72 eV below the conduction-band bottom. No positive state was found to be stable in the gap (but no starting structure put a second hole into the first one's distortion).", "Counting from the valence-band top, the study from r²SCAN's energies, in the same gap, has (0/−1) at 1.29 eV. That study's energy at a charge of 0 isn't plain r²SCAN's, whose self-interaction tends to spread a carrier. The trapped hole's energy is taken from its orbital, as calculated in the same structure without that carrier.", "At a charge of −1, it has 4 O at 1.92 Å, where Al had 4 O at 1.76 Å. At a charge of 0, with one unpaired electron and 61% of the atoms' spin on one Ag and one O, it has 4 O at 1.90 to 1.97 Å, where Al had 4 O at 1.76 Å.", "With self-interaction taken out, the study in r²SCAN traps a hole 1.29 eV from the valence-band top, at a charge of 0. Methods can differ by half an eV or more on such a carrier, even on one structure.", "The remaining notes are on the crystal's structure and ground state.", "The crystal lies 83 meV per atom above another structure of this formula, a measured one (COD 1509232) in space group P6_3/mmc."]}, "run_times": {"this_property": ["Our DFT code, r²SCAN single point (16 atoms, 54 k-points): 9 s on 4 vCPUs (AMD EPYC).", "Our DFT code, HSE06 single point (16 atoms, 90 k-points): 58 s on 16 vCPUs (AMD EPYC).", "Our DFT code, r²SCAN single point with band energies (16 atoms, 108 k-points, bands at 4 k-points): 19 s on 4 vCPUs (AMD EPYC).", "Our DFT code, r²SCAN DFPT Γ-point phonons, permittivity and Born charges with their ground state (16 atoms, 96 k-points, further k-points of its own for the field's response): 84 s on 16 vCPUs (AMD EPYC).", "pydefect, finite-size charge corrections, 15 runs: 2 to 3 s each on 4 vCPUs (AMD EPYC), summing to 35 s.", "Its runs, timed or not, include those on the perfect crystal, and the semilocal search for the defect's structures."]}}